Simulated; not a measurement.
{"formula": "Rb3Sr2CaCl9", "space_group": "P-3m1", "property": "effective masses", "method": {"name": "r²SCAN+rVV10 without spin–orbit coupling or phonons, as the bare bands' conductivity masses, averaged over each edge's carriers at 300 K", "program": "The DFT code and BoltzTraP2 26.3.1", "known_error": "In our tests against HSE06 with spin–orbit coupling, r²SCAN's mean masses were 8% off for the electrons of 12 semiconductors and 13% off for the holes of nine, which were mostly too light."}, "notes": ["A carrier's mass is the harmonic mean over directions.", "The distance to the next band is the least at one k-point, among the states within 0.1 eV of the edge.", "Spin–orbit coupling splits a degenerate valence top, and can make the holes' density-of-states mass lighter.", "The remaining notes are on the crystal's structure and ground state.", "The gap of a halide in r²SCAN+rVV10 is typically 25 to 35% too narrow, by our tests."], "structure": {"cell": {"a": 7.785, "c": 9.571}, "sites": [["Rb", "1a", 0, 0, 0], ["Rb", "2d", "1/3", "2/3", 0.3393], ["Sr", "2d", "1/3", "2/3", 0.8267], ["Ca", "1b", 0, 0, 0.5], ["Cl", "3e", 0.5, 0, 0], ["Cl", "6i", 0.1626, 0.8374, 0.6596]], "relaxed_in": "r²SCAN+rVV10", "starting_structure": "a calculated one from the Alexandria database"}, "values": {"electron_mass_mₑ": 0.45, "electron_masses_by_direction_mₑ": {"in the ab plane": 0.46, "along c": 0.45}, "electron_density_of_states_mass_mₑ": 0.45, "effective_density_of_conduction_states_at_300_K_per_cm3": 7.5e+18, "conduction_bottom_at": "Γ", "distance_to_the_next_conduction_band_eV": 0.99, "hole_mass_mₑ": 2.7, "hole_masses_by_direction_mₑ": {"in the ab plane": 2.6, "along c": 2.8}, "hole_density_of_states_mass_mₑ": 9.5, "effective_density_of_valence_states_at_300_K_per_cm3": 7.3e+20, "valence_top_at": "A", "distance_to_the_next_valence_band_eV": 0.0}, "ground_state": {"method": "r²SCAN+rVV10", "program": "dft", "energy_above_hull_meV_per_atom": 74, "magnetic_order": "none"}, "notes_on_the_results": {"notes": ["Three bands meet at the valence top, to within 5 meV."]}, "run_times": {"this_property": ["r²SCAN+rVV10 single point with band energies, 5 runs (15 atoms, 18 k-points): from 11 s (bands at 20 k-points) to 23 s (bands at 320 k-points) on 16 vCPUs (Intel Xeon), summing to 86 s.", "BoltzTraP2, band interpolation and Boltzmann transport (15 atoms, 13 bands, 270 irreducible k-points): 10 s on 4 vCPUs (AMD EPYC).", "Together these used 24 vCPU-minutes."]}}